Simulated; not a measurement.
{"formula": "Ni2InTaO6", "space_group": "R3", "property": "orbital make-up of the electronic states", "method": {"name": "r²SCAN+U (U = 2.4 eV on Ni), with Löwdin's projections of the states", "program": "our DFT code", "known_error": "In our tests on eleven compounds of Cr to Ni, VASP's U, which acts on other orbitals than our DFT code's, gave the d states 1 to 9 points more of the valence edge, in one made the lowest empty state another band's, and moved the d states' centre up by up to 0.4 eV and the anion's p down by up to 0.6 in the five where those were compared, while another choice of orbitals often changes a share by 10 to 60% of itself."}, "notes": ["Our DFT code projects the states on free atoms' orbitals, made orthogonal by Löwdin's method, and our own script averages over energy, so counts and shares are approximate.", "A shell's centre is the mean energy of the middle 80% of its filled states, over all its element's atoms, and its marks are the means around their 10% and 90% points. Its count includes its share of the bonds, so a formally empty shell has one too.", "What a shell has below the lowest energy that is counted, as in the 2s bands of N, O and F, is left out, so its count can be short.", "Energies are from the valence-band top, and states are counted down to −12 eV, or −17 for In 5s. A shell may have gaps between its marks, so its centre is a mean and needn't be a level. Weight in a distant band can pull a mark far out, and the centre too.", "The U lowers the filled states of the shell that it acts on and raises the empty ones, so these figures depend on its size.", "The shares of the highest filled and the lowest empty state are means over any states that are degenerate with them. Those within 0.3 eV can differ, since a flatter band nearby can outweigh that state.", "The rest of the states lies in shells that aren't named, such as most elements' outer s, or in no orbital, as between the atoms. Most metals' empty p shells aren't projected on, so their neighbours' counts and shares take in part of that weight.", "These states are calculated without spin–orbit coupling, which would split In 5p and Ta 5d.", "The remaining notes are on the crystal's structure and ground state.", "In our tests on oxides of divalent Mn or Ni, the gap in r²SCAN with a U was mostly too narrow, by up to 1.8 eV.", "r²SCAN+U can choose the wrong magnetic order, or give one to a crystal that really has none."], "values": {"filled_shells": {"Ni 3d": {"electrons_per_atom": 8.2, "centre_eV": -2.52, "lower_mark_eV": -5.1, "upper_mark_eV": -0.7}, "In 5s": {"electrons_per_atom": 0.5, "centre_eV": -5.51, "lower_mark_eV": -6.5, "upper_mark_eV": -2.1}, "In 5p": {"electrons_per_atom": 0.7, "centre_eV": -4.16, "lower_mark_eV": -5.6, "upper_mark_eV": -1.6}, "Ta 5d": {"electrons_per_atom": 2.3, "centre_eV": -4.26, "lower_mark_eV": -5.8, "upper_mark_eV": -1.8}, "O 2p": {"electrons_per_atom": 5.0, "centre_eV": -2.87, "lower_mark_eV": -5.4, "upper_mark_eV": -0.7}}, "shares_within_0.3_eV_of_the_valence_band_top_percent": {"O 2p": 66, "Ni 3d": 30, "Ta 5d": 1, "the rest": 2}, "shares_within_0.3_eV_of_the_conduction_band_bottom_percent": {"Ni 3d": 47, "Ta 5d": 35, "O 2p": 7, "In 5s": 6, "the rest": 4}, "shares_of_the_highest_filled_state_percent": {"O 2p": 65, "Ni 3d": 32, "Ta 5d": 1, "the rest": 2}, "shares_of_the_lowest_empty_state_percent": {"Ta 5d": 43, "Ni 3d": 37, "In 5s": 11, "O 2p": 6, "the rest": 3}}, "structure": {"cell": {"a": 5.21, "c": 14.154}, "sites": [["Ni", "3a", 0, 0, 0], ["Ni", "3a", 0, 0, 0.4992], ["In", "3a", 0, 0, 0.7072], ["Ta", "3a", 0, 0, 0.2025], ["O", "9b", 0.0112, 0.7142, 0.1029], ["O", "9b", 0.0229, 0.3419, 0.2645]], "relaxed_in": "r²SCAN+U (U = 2.4 eV on Ni)", "starting_structure": "a calculated one from the Alexandria database"}, "ground_state": {"method": "r²SCAN+U", "program": "our DFT code", "energy_above_hull_meV_per_atom": 41, "magnetic_order": "ferrimagnetic"}, "notes_on_the_results": {"notes": ["The remaining notes are on the crystal's structure and ground state.", "Its opposed Ni moments are equal, as in an antiferromagnet, and it counts as ferrimagnetic only because no symmetry relates their sites."]}, "run_times": {"this_property": ["Our DFT code, r²SCAN+U single point with density of states (10 atoms, 6×6×6 k-mesh, 13×13×13 k-mesh for the density of states, spin-polarised): 49 s on 16 vCPUs (AMD EPYC)."]}}